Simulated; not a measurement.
{"formula": "NiCr2S4", "space_group": "C2/m", "property": "band gap", "method": {"name": "HSE06, without phonons or spin–orbit coupling", "program": "dft", "known_error": "In our tests on 44 magnetic insulators of 3d metals, HSE06 missed the measured gap, mostly an edge of absorption, by 0.7 eV on average, and was usually too wide."}, "notes": ["Whether the gap is direct is judged in the zone of the magnetic cell, which is twice as large as the crystal's primitive cell and folds its bands.", "HSE06 can open a false gap in a magnetic chalcogenide, pnictide or intermetallic compound of V, Cr, Fe, Co or Ni that is really a metal, or make a real gap far too wide: in one of our tests three times the measured one.", "The remaining notes are on the crystal's structure and ground state.", "A real form can lie above another if it is made at high pressure or temperature. DFT can also misrank two forms, as r²SCAN puts rutile above anatase, and hcp Co above bcc.", "r²SCAN's large moments can open a gap in a chalcogenide or pnictide of Fe, Co or Ni that is really a metal, as FeSe is, though a real gap may also be over twice as wide.", "r²SCAN can choose the wrong magnetic order, or give one to a crystal that really has none."], "caution": "The crystal's structure or ground state is in some doubt; see the notes after the results.", "values": {"band_gap_eV": 1.58, "gap_type": "indirect", "least_direct_gap_eV": 1.64}, "structure": {"cell": {"a": 12.469, "b": 3.445, "c": 5.898, "beta": 117}, "sites": [["Ni", "2a", 0, 0, 0], ["Cr", "4i", 0.262, 0, 0.2818], ["S", "4i", 0.1208, 0, 0.4474], ["S", "4i", 0.3656, 0, 0.0214]], "relaxed_in": "r²SCAN", "starting_structure": "a calculated one from the Materials Project"}, "ground_state": {"method": "r²SCAN", "program": "dft", "energy_above_hull_meV_per_atom": 10, "band_gap_eV": 0.44, "magnetic_order": "antiferromagnetic"}, "notes_on_the_results": {"notes": ["The remaining notes are on the crystal's structure and ground state.", "The crystal lies 10 meV per atom above another structure of this formula, one from our own calculations in space group I4_1md.", "Against the structure on which the magnetic orders were first compared, the lowest one's relaxation strains the crystal by up to 1.7% and shifts atoms by up to 0.06 Å."]}, "run_times": {"this_property": ["HSE06 single point with band energies (14 atoms, 36 k-points, bands at 5 k-points, spin-polarised): 39 s on 16 vCPUs (AMD EPYC)."]}}